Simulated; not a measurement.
{"formula": "HoCu2In", "space_group": "Fm-3m", "property": "Bader charges", "method": {"name": "r²SCAN, with Bader's analysis of the density", "program": "our DFT code", "known_error": "In our tests on ten compounds of lanthanides with 4f in the core, our DFT code's charge on the lanthanide was 0.03 to 0.08 e higher than VASP's, and no other element's differed by more."}, "notes": ["A Bader charge is not an oxidation state: in a salt it's usually smaller, and in an alloy it also counts how the atoms share the space.", "Our own script averages the atoms' charges, and gives any maximum of the density on a bond between two like atoms of a non-metal or metalloid to those atoms.", "Electrons between the atoms, as in an electride, count as an atom's unless the density has a maximum there.", "The remaining notes are on the crystal's structure and ground state.", "Ho is calculated as trivalent, with its 4f electrons held in the core, so their moment and levels are left out. Its PAW file is pslibrary's, regenerated with an added f projector that was set by agreement with VASP."], "structure": {"cell": {"a": 6.551}, "sites": [["Ho", "4a", 0, 0, 0], ["Cu", "8c", 0.25, 0.25, 0.25], ["In", "4b", 0.5, 0.5, 0.5]], "relaxed_in": "r²SCAN", "starting_structure": "a measured one from the Crystallography Open Database"}, "values": {"mean_charges_e": {"Ho": 1.46, "Cu": -0.63, "In": -0.21}, "mean_basin_volumes_Å3": {"Ho": 15.6, "Cu": 16.9, "In": 21.0}}, "ground_state": {"method": "r²SCAN", "program": "our DFT code", "energy_above_hull_meV_per_atom": 31, "magnetic_order_without_4f_moments": "none"}, "run_times": {"this_property": ["Our DFT code, r²SCAN single point with Bader charges (4 atoms, 14×14×14 k-mesh): 16 s on 4 vCPUs (AMD EPYC)."]}}